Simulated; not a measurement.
{"formula": "Sr3Pd2Sb4", "space_group": "C2/m", "property": "optical response and colour of a metal", "method": {"name": "r²SCAN+rVV10", "program": "dft", "known_error": "In our tests on 21 metals, its reflectance near 633 nm missed the measured one by 4 percentage points in the median, but by 19 to 28 in copper, TiN and AuAl₂, and in an earlier test by 38 in VN."}, "notes": ["The spectrum is that of independent particles, without local fields or spin–orbit coupling. The free electrons' damping isn't calculated, but taken as 0.1 eV. The transitions between bands are smeared by 0.1 eV, and their lifetimes, which would smooth peaks and dips, are left out.", "A reflectance is a flat surface's at normal incidence, and the colour is that of its mirror reflection in daylight. They and ε are means over polarisations. The film is free-standing and has that mean ε, and the sunlight is AM1.5G. The sphere is far smaller than the wavelength, and a value for a range is a mean over photon energy.", "The lowest plasmon is taken as the first energy at which ε₁ rises through zero with an ε₂ under 2, or under 5 if that zero is sharp. The strongest peak of energy loss can lie far higher. Over 8 eV ε₁ often grazes zero, so the plasmon can be many eV wide, and another zero could have counted. Its energy hasn't been tested against measurement."], "structure": {"cell": {"a": 12.016, "b": 4.776, "c": 9.052, "beta": 100.66}, "sites": [["Sr", "2a", 0, 0, 0], ["Sr", "4i", 0.3417, 0, 0.3402], ["Pd", "4i", 0.3943, 0, 0.7138], ["Sb", "4i", 0.0641, 0, 0.3801], ["Sb", "4i", 0.2816, 0, 0.9296]], "relaxed_in": "r²SCAN+rVV10", "starting_structure": "a calculated one from the Alexandria database"}, "values": {"unscreened_plasma_energy_of_free_electrons_eV": 2.62, "least_unscreened_plasma_energy_over_polarisations_eV": 1.5, "polarisation_of_plasmon_and_onset": "in the direction in which the crystal conducts best", "lowest_plasmon_eV": 12.15, "interband_onset_eV": null, "reflectance_percent": {"450 nm": 42, "550 nm": 42, "633 nm": 45, "650 nm": 45}, "permittivity_at_633_nm": {"ε1": 6.7, "ε2": 18}, "interband_ε2": {"0.5 eV": 8.6, "0.75 eV": 6.7, "1 eV": 6.4, "1.25 eV": 6.9, "1.5 eV": 11, "2 eV": 17, "3 eV": 11, "5 eV": 6.7}, "colour_CIELAB": {"L*": 71, "a*": 2, "b*": 1, "C*": 2}, "sunlight_absorbed_by_an_opaque_piece_percent": 58, "daylight_through_a_10_nm_film_percent": 30, "width_of_hyperbolic_range_eV": 0.27, "absorption_of_a_small_sphere_in_water_um2_per_um3": {"400 to 700 nm": 13, "700 to 1350 nm": 4.3}, "mean_interband_ε2_from_800_to_2500_nm": 7.4}, "ground_state": {"method": "r²SCAN+rVV10", "program": "dft", "energy_above_hull_meV_per_atom": 36, "magnetic_order": "none"}, "notes_on_the_results": {"notes": ["The free electrons' plasma energy is 2.62 eV (3.4 along b, 2.6 at 18° from a and 1.5 at 28° from c). The plasmon is given for light polarised in the direction in which the crystal conducts best. That polarisation's ε₁ first rises through zero at 0.97 eV, but with an ε₂ of 8.7 that is too damped to count as a plasmon. The lowest zero that is sharp, or has little loss, is the plasmon at 12.15 eV.", "Up to 8 eV, the mean ε₂ of the transitions between bands has a local peak of 18 at 1.9 eV. For light polarised in the direction in which the crystal conducts best, the ε₂ of the transitions between bands is already over 1 at 0.3 eV, the lowest energy that is looked at, so no onset is given. A clear window, in which it stays under 1 just above the plasmon, is looked for only where the plasmon lies under 5 eV.", "At 633 nm, by axis, ε is 4.1 + 17i along b, 6.7 + 11i perpendicular to the bc plane and 9.4 + 25i along c. Depending on the polarisation, the reflectance runs from 30 to 56%, a contrast of 26 points.", "The absorption of a small sphere of it in water has no strong, clear peak between 0.5 and 5 eV, but rises to 59 μm² per μm³ by 5 eV. The sphere's plasmon needs ε₁ near −3.5 and a small ε₂.", "From 0.48 eV to 0.75 eV the crystal is hyperbolic: ε₁ is negative for one polarisation and positive for another, and in both larger in size than ε₂. The loss matters least at 0.61 eV, where ε is −26 + 16i along b and 11 + 6.7i nearly perpendicular to the ab plane. Its lower end is set by the positive ε₁, and just beyond it ε is 5.9 + 6.4i nearly perpendicular to the ab plane. Its upper end is set by the negative ε₁, and just beyond it ε is −11 + 11i along b."]}, "run_times": {"this_property": ["r²SCAN+rVV10 single point with independent-particle optics (9 atoms, 240 k-points, 159 bands, k·p interpolation between the k-points): 56 s on 16 vCPUs (AMD EPYC)."]}}